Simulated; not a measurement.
{"formula": "MnGa2Se4", "space_group": "I-42m", "property": "lattice thermal conductivity", "of": {"temperature_K": 600}, "method": {"name": "the phonons' Boltzmann equation with three-phonon, four-phonon and isotope scattering but none by spins, and wave-like tunnelling between branches, on forces from r²SCAN", "program": "The DFT code, phono3py 4.13 and FourPhonon 1.3, with our own scripts for the force constants", "known_error": "In our test of r²SCAN near 300 K on 44 crystals that are bonded in three dimensions, it lay typically 13% above single crystals' measured values and 50% above polycrystals', and one in ten was off by a factor of 2. None of those was a metal or a magnet, or held hydrogen."}, "notes": ["The crystal is taken as perfectly ordered, and any mixing of its elements on one kind of site, as in a solid solution, would usually lower the conductivity, and greatly if their masses differ widely.", "The conductivity is a mean over directions, for the perfect lattice as it is at 0 K, whether or not that survives to this temperature.", "The force constants were fitted to the forces in 72 randomly displaced supercells, with Born charges found by perturbation theory with PBEsol+U, on the crystal as relaxed in that, with a U of 3.9 eV on Mn.", "The forces are those of the antiferromagnetic state that was calculated, at 0 K. Heat that the spins carry is left out, and so is their scattering of phonons. That scattering would lower the lattice's part, above all where the spins are disordered. In our test at 300 K, MnF₂, MnO and MnTe, and NiO and Fe₂O₃ with a U, came out at 0.7 to 1.4 times their measured conductivities, but Cr₂O₃ at 3.4 times.", "The strongest bonds set the cubic forces' share, which says little of a loosely held atom.", "The carriers' medians are weighted by the heat that each mode carries, and that of the free path needn't be the product of the other two. These medians follow whichever modes still carry the heat, so more scattering can raise them.", "Branches are counted from the lowest at each wavevector.", "The phonons' mesh has 1,690 wavevectors, and a listed mode's share of the heat is that of all its equivalent wavevectors together. The modes nearest Γ also stand for the longer waves that the mesh misses, so their shares, and those of the lowest frequencies, depend on the mesh. The four-phonon rates are sampled at random, so the lifetime and share of a mode that is scattered mostly that way can be far off.", "Tunnelling between branches is in the conductivity, and is left out of the shares of the heat and of the medians.", "The grains' walls are taken to scatter every phonon. The values by axis within one grain have the bulk crystal's tunnelling.", "The heat capacity and the diffusivity too are the vibrations' alone.", "Wavevectors q are in the reciprocal axes of the conventional cell.", "The remaining notes are on the crystal's structure and ground state.", "A real form can lie above another if it is made at high pressure or temperature. DFT can also misrank two forms, as r²SCAN puts rutile above anatase, and hcp Co above bcc.", "r²SCAN can choose the wrong magnetic order, or give one to a crystal that really has none."], "caution": "The crystal's structure or ground state is in some doubt; see the notes after the results.", "structure": {"cell": {"a": 5.469, "c": 11.677}, "sites": [["Mn", "2a", 0, 0, 0], ["Ga", "4d", 0, 0.5, 0.25], ["Se", "8i", 0.232, 0.232, 0.3755]], "relaxed_in": "r²SCAN", "starting_structure": "a calculated one from the Materials Project"}, "values": {"conductivity_W_per_m_K": 4.1, "conductivity_by_axis_W_per_m_K": {"a": 4.8, "b": 4.8, "c": 2.8}, "isotopically_pure_conductivity_W_per_m_K": 4.2, "conductivity_in_100_nm_grains_W_per_m_K": 2.7, "conductivity_by_axis_within_one_100_nm_grain_W_per_m_K": {"a": 3.3, "b": 3.3, "c": 1.5}, "frequency_below_which_heat_is_carried_in_100_nm_grains_cm-1": {"50%": 48, "90%": 94}, "percent_of_heat_by_the_lowest_three_branches_in_100_nm_grains": 71, "lattice_thermal_diffusivity_mm2_per_s": 2.5, "isochoric_heat_capacity_MJ_per_m3_K": 1.64, "heat_carriers": {"median_free_path_nm": 41, "median_speed_km_per_s": 2.0, "median_lifetime_ps": 18, "percent_of_heat_capacity_that_carries_half_the_heat": 1.5}, "frequency_below_which_heat_is_carried_cm-1": {"50%": 38, "90%": 87}, "percent_of_heat_by_frequency_cm-1": {"0 to 20": 20, "20 to 40": 32, "40 to 60": 24, "60 to 80": 10, "80 to 100": 9, "100 to 120": 2, "over 120": 4}, "percent_of_heat_by_branch": {"1": 30, "2": 27, "3": 23, "4": 5, "5": 3, "6": 5, "7 to 21": 8}, "modes_that_carry_the_most_heat": [{"branch": 3, "at": "q = (1/13, 0, 0)", "equivalent_wavevectors": 4, "frequency_cm-1": 17, "speed_km_per_s": 3.6, "lifetime_ps": 96, "percent_of_heat": 2.9}, {"branch": 3, "at": "q = (1/13, 0, 1/5)", "equivalent_wavevectors": 8, "frequency_cm-1": 26, "speed_km_per_s": 3.4, "lifetime_ps": 52, "percent_of_heat": 2.9}, {"branch": 1, "at": "q = (1/13, 0, 0)", "equivalent_wavevectors": 4, "frequency_cm-1": 10, "speed_km_per_s": 2.1, "lifetime_ps": 230, "percent_of_heat": 2.4}, {"branch": 2, "at": "q = (1/13, 0, 1/5)", "equivalent_wavevectors": 8, "frequency_cm-1": 19, "speed_km_per_s": 2.7, "lifetime_ps": 52, "percent_of_heat": 1.8}, {"branch": 3, "at": "q = (0, 0, 1/5)", "equivalent_wavevectors": 2, "frequency_cm-1": 19, "speed_km_per_s": 3.2, "lifetime_ps": 110, "percent_of_heat": 1.7}, {"branch": 1, "at": "q = (1/13, 0, 1/5)", "equivalent_wavevectors": 8, "frequency_cm-1": 13, "speed_km_per_s": 1.8, "lifetime_ps": 110, "percent_of_heat": 1.7}, {"branch": 1, "at": "q = (2/13, 1/13, 0)", "equivalent_wavevectors": 8, "frequency_cm-1": 20, "speed_km_per_s": 3.1, "lifetime_ps": 49, "percent_of_heat": 1.7}, {"branch": 2, "at": "q = (1/13, 0, 0)", "equivalent_wavevectors": 4, "frequency_cm-1": 14, "speed_km_per_s": 2.9, "lifetime_ps": 81, "percent_of_heat": 1.6}], "heat_capacity_weighted_anharmonic_linewidth_percent_of_frequency": 2.0, "cubic_forces_at_classical_thermal_displacements_percent_of_harmonic": 27, "four_phonon_percent_of_heat_carrying_phonons_scattering": 17, "tunnelling_percent_of_conductivity": 3}, "ground_state": {"method": "r²SCAN", "program": "dft", "energy_above_hull_meV_per_atom": 12, "magnetic_order": "antiferromagnetic"}, "notes_on_the_results": {"notes": ["The conductivity would be 21% higher without four-phonon scattering, and 2% lower in the relaxation-time approximation.", "Our own correction for the longest sound waves, which phono3py's mesh samples poorly, gives 9% of the conductivity.", "Tunnelling isn't calculated again for the mean values without four-phonon scattering, with one isotope of each element and in grains, but is held at 0.13 W/(m K).", "By the fitted force constants, the lowest optical mode at Γ is 78 cm⁻¹, moving the atoms mostly perpendicular to c, with 57% of its kinetic energy on Se, 23% on Ga and 20% on Mn; and the lowest mode of the waves that double the cell, at the zone-boundary point q = (0, 0, 1), is 44 cm⁻¹, moving the atoms mostly perpendicular to c, with 58% of its kinetic energy on Se and 34% on Ga.", "A separate calculation of its harmonic spectrum, by frozen waves, found no imaginary mode at its own wavevectors.", "The remaining notes are on the crystal's structure and ground state.", "The crystal lies 12 meV per atom above another structure of this formula, a measured one (COD 7222755) in space group I-4.", "Without a U, the gap in r²SCAN of a compound with moments on an open d shell can be several times too narrow."]}, "run_times": {"this_property": ["Drawing of randomly displaced supercells: 1 s on 4 vCPUs (Intel Xeon).", "r²SCAN single point, 13 runs (spin-polarised): from 29 s (42 atoms, 12 k-points) to 99 s (70 atoms, 2×2×2 k-mesh) on 16 vCPUs, summing to 13 min.", "r²SCAN single point, 3 runs (70 atoms, spin-polarised): from 4 s (6 k-points) to 5 s (2×2×2 k-mesh) on one H100 GPU, summing to 13 s.", "r²SCAN single point, 60 runs (spin-polarised): from 59 s (42 atoms, 6 k-points) to 13 min (70 atoms, 6 k-points) on 4 vCPUs, summing to 3.5 h.", "PBEsol+U single point (14 atoms, 32 k-points, spin-polarised): 14 s on 4 vCPUs (Intel Xeon 6975P-C).", "PBEsol+U single point (14 atoms, 128 k-points, spin-polarised): 13 s on 16 vCPUs (Intel Xeon).", "PBEsol+U relaxation (14 atoms, 64 k-points, spin-polarised, 6 steps): 36 s on 4 vCPUs (AMD EPYC 9R14).", "PBEsol+U single point with band energies, 2 runs (14 atoms, 128 k-points, spin-polarised): 34 s (bands at 22 k-points) and 88 s (bands at 27 k-points) on 4 vCPUs.", "PBEsol+U single point with band energies (14 atoms, 128 k-points, bands at 9 k-points, spin-polarised): 4 s on one H100 GPU.", "PBEsol+U DFPT permittivity and Born charges with their ground state (14 atoms, 64 k-points, 240-point k-mesh for the field's response in a reduced basis, spin-polarised): 3.2 min on 32 vCPUs (AMD EPYC).", "PBEsol+U DFPT permittivity and Born charges with their ground state (14 atoms, 294 k-points, 2,048-point k-mesh for the field's response in a reduced basis, spin-polarised): 10 min on one H100 GPU.", "phono3py and FourPhonon, phonon Boltzmann transport with three-phonon scattering and randomly sampled four-phonon processes, after a fit of force constants to given forces (7 atoms, 1,690 three-phonon q-points): 4.0 min on 16 vCPUs (AMD EPYC).", "Together these used 21 vCPU-hours and 10 min of an H100."]}}